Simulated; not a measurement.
{"formula": "Li4Ti3S8", "space_group": "R-3m", "property": "electric field gradients and quadrupole couplings", "method": {"name": "r²SCAN", "program": "dft", "known_error": "In our tests on 74 crystals, 83 quadrupole couplings of various elements lay typically 10% from the measured ones, and within 25% four times in five, though small ones can be far off."}, "notes": ["The gradients are for atoms at rest. Vzz is the tensor's principal value of largest size. A coupling is the size of eQVzz/h, for the isotope's tabulated quadrupole moment Q (Stone, IAEA, INDC(NDS)-0833, 2021). A site's number counts its element's sites in the structure's order."], "caution": "The crystal's structure or ground state is in some doubt; see the notes after the results.", "structure": {"cell": {"a": 7.039, "c": 19.112}, "sites": [["Li", "3a", 0, 0, 0], ["Li", "3b", 0, 0, 0.5], ["Li", "6c", 0, 0, 0.3635], ["Ti", "9d", 0.5, 0, 0.5], ["S", "6c", 0, 0, 0.2384], ["S", "18h", 0.1597, 0.8403, 0.0939]], "relaxed_in": "r²SCAN", "starting_structure": "a calculated one from the Alexandria database"}, "values": {"sites": {"Li1": {"Vzz_1e21_V_per_m2": -0.023, "asymmetry": 0.0, "isotope": "7Li", "quadrupole_coupling_size_MHz": 0.023, "highest_NQR_line_MHz": 0.011}, "Li2": {"Vzz_1e21_V_per_m2": 0.038, "asymmetry": 0.0, "isotope": "7Li", "quadrupole_coupling_size_MHz": 0.037, "highest_NQR_line_MHz": 0.019}, "Li3": {"Vzz_1e21_V_per_m2": -0.047, "asymmetry": 0.0, "isotope": "7Li", "quadrupole_coupling_size_MHz": 0.045, "highest_NQR_line_MHz": 0.023}, "Ti": {"Vzz_1e21_V_per_m2": 2.31, "asymmetry": 0.26, "Vzz_axis": "at 78° to its shortest bond (to S)", "isotope": "49Ti", "quadrupole_coupling_size_MHz": 13.8, "highest_NQR_line_MHz": 2.93}, "S1": {"Vzz_1e21_V_per_m2": -1.7, "asymmetry": 0.0, "isotope": "33S", "quadrupole_coupling_size_MHz": 2.85, "highest_NQR_line_MHz": 1.42}, "S2": {"Vzz_1e21_V_per_m2": -3.56, "asymmetry": 0.3, "isotope": "33S", "quadrupole_coupling_size_MHz": 5.97, "highest_NQR_line_MHz": 3.03}}}, "ground_state": {"method": "r²SCAN", "program": "dft", "energy_above_hull_meV_per_atom": 36, "magnetic_order": "none"}, "notes_on_the_results": {"notes": ["The remaining notes are on the crystal's structure and ground state.", "In r²SCAN, a gap as narrow as this crystal's is often half the real one, or less."]}, "run_times": {"this_property": ["r²SCAN single point with electric field gradients (15 atoms, 162 k-points): 13 s on 4 vCPUs (Intel Xeon)."]}}